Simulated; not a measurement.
{"formula": "YSc2In3Se6", "space_group": "C2/m", "property": "point defect", "of": {"defect": "Y on In's site", "site": ["In", "4h", 0, 0.1625, 0.5]}, "method": {"name": "r²SCAN+rVV10 supercell at one k-point, searched from several starting structures in PBEsol, corrected for its size, and set against HSE06's band edges", "program": "VASP 6.6.1, with our DFT code for the band edges and the permittivity, and pydefect 0.10.1 for the correction"}, "notes": ["Charges from +2 to 0 were calculated, in a supercell of 48 atoms whose images lie 11.2 Å apart. There, at one mean-value k-point, away from Γ, VASP relaxed eleven defect structures with PBEsol, and then, with r²SCAN+rVV10, the best at each charge that the defect held. A relaxation stops, often at its first step in the second functional, once it is predicted to gain under 4 meV more in the first or 8 meV in the second, and that gain is counted. One that runs out of steps may have up to 50 meV left. The size correction (after Kumagai and Oba) uses a static permittivity of 30 to 54 by axis. Of two sites it is on the one that is lowest at a charge of +2, by 0.02 eV in PBEsol. Its other charges were started only there, and on another site its levels may differ.", "Only the nearest neighbours are listed, so longer bonds may be left out."], "caution": "Some of these results are doubtful; see the notes after them.", "structure": {"cell": {"a": 6.879, "b": 11.895, "c": 7.959, "beta": 106.67}, "sites": [["Y", "2a", 0, 0, 0], ["Sc", "4g", 0, 0.3332, 0], ["In", "2d", 0, 0.5, 0.5], ["In", "4h", 0, 0.1625, 0.5], ["Se", "4i", 0.2799, 0, 0.7994], ["Se", "8j", 0.2414, 0.1733, 0.2053]], "relaxed_in": "r²SCAN+rVV10", "starting_structure": "a calculated one from the Alexandria database"}, "values": {"host_band_gap_eV": 0.73, "stable_charges": [2, 1, 0], "further_charges_may_be_stable": true, "transition_levels": [{"charges": "+2/+1", "above_valence_band_eV": 0.67, "below_conduction_band_eV": 0.06, "kind": "shallow donor"}, {"charges": "+1/0", "above_valence_band_eV": 0.71, "below_conduction_band_eV": 0.02, "kind": "shallow donor"}], "formation_energy_with_fermi_level_at_valence_band_top_eV": {"+2": 1.41, "+1": 2.08, "0": 2.79}, "formation_energy_with_fermi_level_in_mid_gap_eV": 2.14, "growth_for_these_energies": {"favours_the_defect": "most", "chemical_potentials_from_elements_at_0_K_eV": {"Y": -3.52, "In": 0.0}, "in_equilibrium_with": ["the phases into which the crystal would decompose, in its place", "elemental In", "solid InSe from the Materials Project", "solid Y₂Se₃ from the Materials Project"]}}, "ground_state": {"method": "r²SCAN+rVV10", "program": "our DFT code", "energy_above_hull_meV_per_atom": 40, "magnetic_order": "none"}, "notes_on_the_results": {"notes": ["Aligned by the mean electrostatic potential, HSE06's valence-band top lies 0.09 eV below r²SCAN+rVV10's, and its conduction-band bottom 0.18 eV above r²SCAN+rVV10's, whose gap is 0.46 eV with the supercell's settings. Unless it is said below, a deep level stays put while those edges move, so its depth changes by that edge's shift.", "The level (+2/+1) is shallow: no deeper state of its electron was found by a search that began in PBEsol, and a hydrogen-like model with a calculated band mass of 1.6 free-electron masses binds it by roughly 0.064 eV. The level (+1/0) is shallow: no deeper state of its electron was found by a search that began in PBEsol, and a hydrogen-like model with a calculated band mass of 1.6 free-electron masses binds it by roughly 0.016 eV.", "At a charge of +2, it has 6 Se at 2.96 Å, where In had 6 Se at 3.18 to 3.24 Å and 1 In at 3.87 Å (of which 1 In is now 4.07 Å away).", "These energies put the crystal 40 meV per atom above its competing phases of other formulas, so it is taken as level with them, which narrows the chemical potentials' range or fixes them.", "No run was made at a negative charge, since the search stops where PBEsol shows no level of the defect's own for more electrons, so such a state isn't ruled out.", "The remaining notes are on the crystal's structure and ground state.", "In r²SCAN+rVV10, a gap as narrow as this crystal's is often half the real one, or less."], "on_the_method": {"known_error": "This sort of defect wasn't checked systematically, but donors' levels deeper than 0.1 eV were 0.4 eV from measured ones on average, and anion vacancies' 0.6 eV; formation energies were 0.5 eV off for Schottky and Frenkel pairs, nearly all in halides, and a like calculation of neutral oxygen vacancies was 0.8 eV off."}}, "run_times": {"this_property": ["Our DFT code, r²SCAN single point (12 atoms, 30 k-points): 13 s on 4 vCPUs (AMD EPYC).", "Our DFT code, r²SCAN single point (12 atoms, 160 k-points): 11 s on 16 vCPUs (AMD EPYC).", "Our DFT code, r²SCAN single point with band energies, 2 runs (12 atoms, 84 k-points): 10 s (bands at 36 k-points) and 17 s (bands at 135 k-points) on 16 vCPUs (AMD EPYC).", "Our DFT code, HSE06 single point with band energies (12 atoms, 48 k-points, bands at 4 k-points): 3.6 min on 16 vCPUs (AMD EPYC).", "Our DFT code, r²SCAN single point with band energies (12 atoms, 63 k-points, bands at 4 k-points): 14 s on 4 vCPUs (AMD EPYC).", "Our DFT code, r²SCAN DFPT Γ-point phonons, permittivity and Born charges with their ground state (12 atoms, 84 k-points, 525-point k-mesh for the density and further k-points of its own for the field's response): 5.2 min on 16 vCPUs (AMD EPYC).", "pydefect, finite-size charge corrections, 7 runs: 2 s each on 4 vCPUs, summing to 14 s.", "Its runs, timed or not, include those on the perfect crystal, and any on an element, but not those behind its hull of competing phases."]}}